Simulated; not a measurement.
{"formula": "Pa4VO10", "space_group": "R-3m", "property": "band gap", "method": {"name": "HSE06, without phonons or spin–orbit coupling", "program": "dft", "known_error": "In our tests HSE06 and r²SCAN disagreed on which magnets are half-metals, as on Co₂MnSi and Co₂FeSi, and we have no test of one spin's gap against measurement."}, "notes": ["HSE06 exaggerates a metal's splitting of the spins, and can make a half-metal of one that really has no such gap, or no moments.", "The calculation keeps the crystal's symmetry, so it could miss a gap that needs orbitals or charges to order, or atoms to pair.", "The remaining notes are on the crystal's structure and ground state.", "Few compounds of Pa have been made, so a missing competing phase is likelier than usual.", "r²SCAN puts the filled 5f levels of protactinium too high and the empty ones too low, which can close a gap, and then makes its magnetic order unreliable.", "Without a U, r²SCAN can turn an insulating oxide or halide with moments into a metal.", "r²SCAN can give a metal moments that are too large, or that the real one lacks, and can choose the wrong order."], "caution": "The crystal's structure or ground state is in some doubt; see the notes after the results.", "structure": {"cell": {"a": 3.833, "c": 44.876}, "sites": [["Pa", "6c", 0, 0, 0.2018], ["Pa", "6c", 0, 0, 0.3941], ["V", "3a", 0, 0, 0], ["O", "6c", 0, 0, 0.046], ["O", "6c", 0, 0, 0.1492], ["O", "6c", 0, 0, 0.2545], ["O", "6c", 0, 0, 0.3473], ["O", "6c", 0, 0, 0.4477]], "relaxed_in": "r²SCAN", "starting_structure": "a calculated one from the Alexandria database"}, "values": {"band_gap_eV": 0.0, "gap_of_one_spin_eV": 0.61}, "ground_state": {"method": "r²SCAN", "program": "dft", "energy_above_hull_meV_per_atom": 66, "band_gap_eV": 0.0, "band_gap_with_spin_orbit_eV": 0.0, "magnetic_order": "ferrimagnetic", "kind_of_order_is_decided_in_this_method": false}, "notes_on_the_results": {"notes": ["It is a half-metal in HSE06: the majority spin has a gap of 0.61 eV, with the Fermi level about 0.3 eV above the gap's lower edge.", "In r²SCAN it isn't a half-metal.", "The remaining notes are on the crystal's structure and ground state.", "The magnetic order is undecided, since the lowest states are too close to rank with confidence.", "A distortion to a lower symmetry strains the crystal by up to 0.2%, which is averaged out in the structure that is given.", "Spin–orbit coupling takes the ground state's density of states at the Fermi level from 0.60 to 0.74 per eV per atom."]}, "run_times": {"this_property": ["HSE06 single point with band energies (30 atoms, 49 k-points, bands at 11 k-points, spin-polarised): 60 min on 32 vCPUs (Intel Xeon).", "PBEsol+U single point, 3 runs (30 atoms, 16 k-points, spin-polarised): 2.0 to 14 min each on 4 vCPUs (Intel Xeon), summing to 19 min.", "PBEsol+U search for the lowest filling of the orbitals (30 atoms, 16 k-points, spin-polarised, light settings): 7.6 min on 16 vCPUs (Intel Xeon).", "HSE06 single point with band energies, with its SCF unconverged, 2 runs (30 atoms, 49 k-points, bands at 11 k-points, spin-polarised): 7.2 to 16 min each on 32 vCPUs (Intel Xeon).", "Together these used 48 vCPU-hours."]}}